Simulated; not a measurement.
{"formula": "RhBiSb", "space_group": "P2_1/c", "property": "Mössbauer parameters", "of": {"nucleus": "121Sb"}, "method": {"name": "r²SCAN", "program": "dft", "known_error": "In our tests its isomer shifts missed 16 measured ones by 0.5 mm/s on average, and its quadrupole couplings missed 83 measured ones of various elements, three of them Sb's, by 10% in the median."}, "notes": ["The parameters are for atoms at rest. Velocities are for the γ ray of 37.13 keV. The coupling is eQVzz, for the ground level's tabulated quadrupole moment Q of −543 mb (Stone, IAEA, INDC(NDS)-0833, 2021).", "The isomer shift is against InSb, from the density at the nucleus by a straight line that is fitted to the measured shifts of 16 sites. In our tests that line put InSb itself at +0.47 mm/s, and not at zero. How well it ranks similar crystals hasn't been tested.", "Spin–orbit coupling is left out, which can move the gradients at and beside Bi and Sb. In our tests it moved some heavy elements' by next to nothing, and Bi's in Bi₂Se₃ by over half."], "values": {"sites": {"Sb": {"isomer_shift_mm_per_s": -0.48, "quadrupole_coupling_mm_per_s": 8.68, "Vzz_1e21_V_per_m2": -19.8, "asymmetry": 0.36, "Vzz_axis": "at 41° to its shortest bond (to Rh)"}}}, "structure": {"cell": {"a": 6.564, "b": 5.801, "c": 7.582, "beta": 96.7}, "sites": [["Rh", "4e", 0.2145, 0, 0.1172], ["Bi", "4e", 0.4336, 0.7316, 0.8986], ["Sb", "4e", 0.0646, 0.1874, 0.3903]], "relaxed_in": "r²SCAN", "starting_structure": "a calculated one from the Alexandria database"}, "ground_state": {"method": "r²SCAN", "program": "dft", "energy_above_hull_meV_per_atom": 60, "magnetic_order": "none"}, "notes_on_the_results": {"notes": ["By Löwdin's projections, Sb's valence shell holds 1.68 s and 3.20 p electrons, of which the p orbital along the axis of Vzz holds 1.16 electrons, and the two across it 1.02 each on average. These counts move charge from anions to cations, so they compare only between sites with like neighbours, and to about 0.03 electron. In our tests an imbalance of under 0.2 electron followed the gradient poorly. In a few test crystals an s electron was worth about −19 mm/s of shift, and a p electron +1.", "The remaining notes are on the crystal's structure and ground state.", "The crystal lies 60 meV per atom above another structure of this formula, one built by analogy with a form of RhSbAs, in space group P2_1/c too but with its atoms arranged differently."]}, "run_times": {"this_property": ["r²SCAN single point with electric field gradients, 2 runs (12 atoms): 19 s (336 k-points) and 32 s (630 k-points) on 16 vCPUs (Intel Xeon).", "r²SCAN single point (12 atoms, 336 k-points): 18 s on 16 vCPUs (Intel Xeon).", "Together these used 18 vCPU-minutes."]}}